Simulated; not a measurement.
{"formula": "Zr2MoB2", "space_group": "P4/mbm", "property": "Bader charges", "method": {"name": "r²SCAN, with Bader's analysis of the density", "program": "our DFT code", "known_error": "In our tests on over 100 crystals, our DFT code's and VASP's mean charges of an element differed by 0.01 e in the median, and by about 0.3 e at most, in perchlorates, where our DFT code's match a calculation with all the electrons."}, "notes": ["A Bader charge is not an oxidation state: in a salt it's usually smaller, and in an alloy it also counts how the atoms share the space.", "Our own script averages the atoms' charges, and gives any maximum of the density on a bond between two like atoms of a non-metal or metalloid to those atoms.", "Electrons between the atoms, as in an electride, count as an atom's unless the density has a maximum there."], "structure": {"cell": {"a": 6.342, "c": 3.419}, "sites": [["Zr", "4g", 0.1852, 0.6852, 0], ["Mo", "2b", 0, 0, 0.5], ["B", "4h", 0.399, 0.899, 0.5]], "relaxed_in": "r²SCAN", "starting_structure": "a calculated one from the Alexandria database"}, "values": {"mean_charges_e": {"Zr": 1.52, "Mo": -0.33, "B": -1.36}, "mean_basin_volumes_Å3": {"Zr": 12.7, "Mo": 18.3, "B": 12.5}}, "ground_state": {"method": "r²SCAN", "program": "our DFT code", "energy_above_hull_meV_per_atom": 70, "magnetic_order": "none"}, "run_times": {"this_property": ["Our DFT code, r²SCAN single point with Bader charges (10 atoms, 648 k-points): 19 s on 4 vCPUs (AMD EPYC)."]}}